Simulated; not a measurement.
{"material": "CaGe₂ on AlN(0001)", "family": "contacts to nitride semiconductors", "design": {"semiconductor": "AlN", "face": "(0001)", "contact": "CaGe2"}, "name": "CaGe₂ on AlN(0001)", "semiconductor": "AlN", "semiconductor_face": "(0001)", "contact": "CaGe2", "contact_structure": "CaSi₂ type", "contact_space_group": "R-3m", "spin": "none, so any magnetic order is left out", "terminating_element": null, "segregated_element": null, "method": "Periodic cells of alternating semiconductor and contact, each with two interfaces and its own orientation of the contact, which takes the strain. The learned potential PET-MAD chose each cell's endings and arrangement. Our DFT code then relaxed all but the semiconductor's middle in r²SCAN (PAW, 480 eV). A barrier joins r²SCAN's Fermi level to the bulk's HSE06 band edges through the electrostatic potential in that middle, with spin–orbit coupling in the valence edge. It is the named face's, and the interface energy is the mean of that face's and the opposite one's. The interface energy is against the bulk semiconductor and the strained contact, whose strain energy is the learned potential's, at the chemical potentials given, and against the pure element for any added atoms. A relaxation has settled once its forces are under 0.12 eV/Å and the next step promises under 0.03 eV, or once they are under 0.35 eV/Å and two steps have gained under 0.03 eV.", "check_against_measurements": {"summary": "This method failed its comparison with measurements on such contacts. Against published electron barriers of 13 contacts on GaN and AlN, it was 1.16 eV off (root mean square), though studies of n-type and p-type layers differ by more than that among themselves. Within one study, the difference between two contacts was 1.00 eV off, which is worse than the 0.42 eV of predicting none. AlGaN₂, BN, most compounds and interface energies are unchecked. That comparison came before the search was made to favour stoichiometric faces, and a rerun of most of its cases was still worse than predicting none. The calculated gaps of GaN and AlN are 3.15 and 5.61 eV, against a measured 3.43 (Liu et al., MRS Proceedings) and 6.02 (Physical Review B 82, 075208, 2010). So these values are this method's, and aren't known to be a real contact's.", "properties": {}}, "notes": ["with one cell, the barrier is that of the arrangement found, and another search could give a different one", "on this polar face the barrier is rough, as the potential's slope in the semiconductor's middle is followed in a straight line to the face", "every interface is clean and at 0 K; the search lets the outer 3 to 4 Å of each crystal mix, which for a reactive metal can take up most or all of the contact, as that may be only 11 Å thick", "the search is short and can miss the lowest arrangement, and the barriers have no image lowering or band bending", "the k-mesh is shifted to leave out the zone's centre, so states at a band's very edge aren't sampled; a negative barrier means that the Fermi level lies in the band, and its size is rough", "VASP supplied the band edges' small steps from the k-mesh to the true extrema, and the spin–orbit shift", "the search could add or remove outer atoms, so the element that meets the contact needn't be the one that usually ends this face"], "electron_barrier_eV": 2.02, "hole_barrier_eV": 3.58, "hse06_band_gap_eV": 5.61, "interface_energy_J_per_m2": 1.36, "values_are": "means over the cells", "cells_without_a_result": 0, "barrier_standard_error_eV": 0.27, "barrier_standard_error_is": "from the 0.27 eV by which such a contact's cells usually scatter", "chemical_potentials_against_the_elements_eV": {"Al": -1.63, "N": -1.63, "Ca": -0.83, "Ge": -0.42}, "cells": [{"contact_face": "(0001)", "contact_strains_percent": [2.7, 2.7], "area_angstrom2": 58.5, "formula": "Al63Ca16Ge30N63", "electron_barrier_eV": 2.02, "hole_barrier_eV": 3.58, "interface_energy_J_per_m2": 1.36, "rough_electron_barrier_at_the_opposite_face_eV": 4.03, "k_mesh": [4, 4, 1], "largest_force_eV_per_angstrom": 0.029, "relaxation_settled": true, "thickest_mixed_layer_angstrom": 0.0, "contact_atoms": 46, "contact_atoms_over_3.6_angstrom_from_the_semiconductors": 36, "structure_from_the_learned_potential": {"lattice_angstrom": [[-1.553, 8.069, 0.0], [-6.212, -5.38, 0.0], [-3.604, 1.567, 42.333]], "species": ["Ge", "Ge", "Ge", "Ge", "Ge", "Ge", "Ge", "Ge", "Ca", "Ca", "Ca", "Ca", "N", "N", "N", "N", "N", "N", "N", "Al", "Al", "Al", "Al", "Al", "Al", "Al", "N", "N", "N", "N", "N", "N", "N", "Al", "Al", "Al", "Al", "Al", "Al", "Al", "N", "N", "N", "N", "N", "N", "N", "Al", "Al", "Al", "Al", "Al", "Al", "Al", "N", "N", "N", "N", "N", "N", "N", "Al", "Al", "Al", "Al", "Al", "Al", "Al", "N", "N", "N", "N", "N", "N", "N", "Al", "Al", "Al", "Al", "Al", "Al", "Al", "N", "N", "N", "N", "N", "N", "N", "Al", "Al", "Al", "Al", "Al", "Al", "Al", "N", "N", "N", "N", "N", "N", "N", "Al", "Al", "Al", "Al", "Al", "Al", "Al", "N", "N", "N", "N", "N", "N", "N", "Al", "Al", "Al", "Al", "Al", "Al", "Al", "N", "N", "N", "N", "N", "N", "N", "Al", "Al", "Al", "Al", "Al", "Al", "Al", "Ge", "Ge", "Ge", "Ge", "Ge", "Ge", "Ca", "Ca", "Ca", "Ca", "Ge", "Ge", "Ge", "Ge", "Ge", "Ge", "Ge", "Ge", "Ca", "Ca", "Ca", "Ca", "Ge", "Ge", "Ge", "Ge", "Ge", "Ge", "Ge", "Ge", "Ca", "Ca", "Ca", "Ca"], "cartesian_positions_angstrom": [[-4.655, 4.477, -15.427], [-1.584, 7.162, -15.371], [-0.752, 3.104, -15.371], [-3.865, 0.475, -15.37], [-6.208, -0.006, -14.37], [-5.404, -4.086, -14.3], [-3.076, 2.729, -14.299], [-2.376, -1.351, -14.3], [-4.654, 4.478, -12.206], [-1.725, 6.663, -12.066], [-4.238, 0.848, -12.064], [-6.459, -2.139, -12.063], [-6.213, -0.004, -10.43], [-4.659, -2.728, -10.34], [-3.139, 5.393, -10.34], [-4.63, 2.705, -10.34], [-1.495, 2.703, -10.212], [-3.151, 0.04, -10.211], [-1.57, 8.006, -10.213], [-1.58, 4.503, -9.687], [-6.18, 1.8, -9.687], [-4.667, -0.933, -9.686], [-3.053, 1.841, -9.647], [-6.196, -3.662, -9.647], [-1.625, -0.88, -9.648], [-4.661, 4.479, -9.587], [-1.556, 4.505, -7.776], [-6.19, 1.782, -7.776], [-4.678, -0.913, -7.775], [-3.103, 1.81, -7.742], [-6.198, -3.6, -7.742], [-1.57, -0.905, -7.742], [-4.659, 4.481, -7.725], [-1.541, 2.699, -7.191], [-3.121, 0.004, -7.191], [-1.551, 8.052, -7.191], [-6.212, -0.002, -7.177], [-4.656, 2.68, -7.155], [-3.101, 5.385, -7.155], [-4.668, -2.69, -7.155], [-4.658, -2.688, -5.261], [-6.212, -0.001, -5.274], [-3.112, 0.0, -5.279], [-4.662, 2.688, -5.262], [0.001, -0.007, -5.279], [-1.549, 2.693, -5.279], [-3.104, 5.376, -5.262], [-6.213, -3.591, -4.688], [-1.551, 4.48, -4.681], [-4.659, -0.895, -4.681], [-6.215, 1.791, -4.681], [-1.556, -0.895, -4.688], [-3.102, 1.793, -4.688], [-4.659, 4.482, -4.678], [-6.212, -3.586, -2.781], [-1.553, 4.483, -2.781], [-4.659, -0.897, -2.781], [-6.212, 1.793, -2.781], [-1.553, -0.897, -2.781], [-3.106, 1.793, -2.781], [-4.659, 4.483, -2.781], [-4.659, -2.69, -2.193], [-6.212, 0.0, -2.193], [-3.106, 0.0, -2.193], [-4.659, 2.69, -2.193], [0.0, 0.0, -2.193], [-1.553, 2.69, -2.193], [-3.106, 5.38, -2.193], [-4.659, -2.69, -0.294], [-6.212, 0.0, -0.294], [-3.106, 0.0, -0.294], [-4.659, 2.69, -0.294], [0.0, 0.0, -0.294], [-1.553, 2.69, -0.294], [-3.106, 5.38, -0.294], [-6.212, -3.586, 0.294], [-1.553, 4.483, 0.294], [-4.659, -0.897, 0.294], [-6.212, 1.793, 0.294], [-1.553, -0.897, 0.294], [-3.106, 1.793, 0.294], [-4.659, 4.483, 0.294], [-6.212, -3.586, 2.193], [-1.553, 4.483, 2.193], [-4.659, -0.897, 2.193], [-6.212, 1.793, 2.193], [-1.553, -0.897, 2.193], [-3.106, 1.793, 2.193], [-4.659, 4.483, 2.193], [-4.659, -2.69, 2.781], [-6.212, 0.0, 2.781], [-3.106, 0.0, 2.781], [-4.659, 2.69, 2.781], [0.0, 0.0, 2.781], [-1.553, 2.69, 2.781], [-3.106, 5.38, 2.781], [-4.655, -2.684, 4.712], [-6.206, -0.0, 4.707], [-3.109, -0.002, 4.709], [-4.661, 2.692, 4.683], [-0.003, -0.003, 4.682], [-1.556, 2.69, 4.684], [-3.105, 5.378, 4.682], [-6.219, -3.591, 5.247], [-1.559, 4.481, 5.252], [-4.658, -0.892, 5.282], [-6.212, 1.804, 5.255], [-1.549, -0.906, 5.258], [-3.111, 1.802, 5.255], [-4.647, 4.478, 5.262], [-6.22, -3.594, 7.151], [-1.562, 4.482, 7.159], [-6.219, 1.813, 7.166], [-3.112, 1.812, 7.166], [-1.546, -0.914, 7.171], [-4.638, 4.468, 7.177], [-4.658, -0.886, 7.282], [-4.652, -2.746, 7.689], [-6.269, 0.038, 7.707], [-3.048, 0.039, 7.714], [-1.55, 2.693, 7.729], [-0.012, 0.003, 7.746], [-4.669, 2.683, 7.773], [-3.097, 5.368, 7.777], [-4.629, -2.702, 9.616], [-1.533, 2.665, 9.626], [-0.04, 0.014, 9.652], [-6.237, 0.017, 9.654], [-3.086, 0.036, 9.654], [-3.06, 5.344, 9.714], [-4.711, 2.674, 9.709], [-4.654, -0.884, 9.721], [-6.181, -3.573, 10.231], [-4.65, 4.475, 10.283], [-3.109, 1.831, 10.278], [-6.294, 1.799, 10.295], [-1.494, 4.412, 10.294], [-1.56, -0.91, 10.301], [-5.318, -3.922, 12.692], [-6.898, -1.866, 12.774], [-3.005, 2.339, 12.78], [-4.378, 4.606, 12.823], [-7.142, 1.565, 12.82], [-1.965, -0.997, 12.794], [-4.394, -1.57, 14.792], [-2.136, 5.097, 14.919], [-1.255, 1.093, 14.926], [-5.177, 2.498, 14.952], [-2.822, 2.902, 17.037], [-5.912, 0.205, 16.976], [-2.052, -1.14, 17.016], [-5.146, -3.808, 17.008], [-4.372, -1.578, 18.082], [-1.264, 1.108, 18.101], [-5.152, 2.452, 18.103], [-2.03, 5.146, 18.096], [-2.819, 2.907, 20.151], [-5.924, 0.216, 20.129], [-2.042, -1.129, 20.14], [-5.151, -3.82, 20.142], [-3.594, 0.663, 22.021], [-6.699, -2.025, 22.023], [-4.375, 4.701, 22.022], [-7.477, 2.004, 22.022], [-4.374, -1.574, 23.023], [-1.263, 1.111, 23.02], [-5.149, 2.457, 23.018], [-2.046, 5.143, 23.022], [-5.142, -3.814, 24.917], [-2.045, -1.127, 24.908], [-5.938, 0.226, 24.917], [-2.826, 2.895, 24.917]]}, "structure_relaxed_in_r2scan": {"lattice_angstrom": [[-1.553, 8.069, 0.0], [-6.212, -5.38, 0.0], [-3.607, 1.555, 42.398]], "species": ["Ge", "Ge", "Ge", "Ge", "Ge", "Ge", "Ge", "Ge", "Ca", "Ca", "Ca", "Ca", "N", "N", "N", "N", "N", "N", "N", "Al", "Al", "Al", "Al", "Al", "Al", "Al", "N", "N", "N", "N", "N", "N", "N", "Al", "Al", "Al", "Al", "Al", "Al", "Al", "N", "N", "N", "N", "N", "N", "N", "Al", "Al", "Al", "Al", "Al", "Al", "Al", "N", "N", "N", "N", "N", "N", "N", "Al", "Al", "Al", "Al", "Al", "Al", "Al", "N", "N", "N", "N", "N", "N", "N", "Al", "Al", "Al", "Al", "Al", "Al", "Al", "N", "N", "N", "N", "N", "N", "N", "Al", "Al", "Al", "Al", "Al", "Al", "Al", "N", "N", "N", "N", "N", "N", "N", "Al", "Al", "Al", "Al", "Al", "Al", "Al", "N", "N", "N", "N", "N", "N", "N", "Al", "Al", "Al", "Al", "Al", "Al", "Al", "N", "N", "N", "N", "N", "N", "N", "Al", "Al", "Al", "Al", "Al", "Al", "Al", "Ge", "Ge", "Ge", "Ge", "Ge", "Ge", "Ca", "Ca", "Ca", "Ca", "Ge", "Ge", "Ge", "Ge", "Ge", "Ge", "Ge", "Ge", "Ca", "Ca", "Ca", "Ca", "Ge", "Ge", "Ge", "Ge", "Ge", "Ge", "Ge", "Ge", "Ca", "Ca", "Ca", "Ca"], "cartesian_positions_angstrom": [[-4.648, 4.483, -15.413], [-1.584, 7.176, -15.367], [-0.751, 3.116, -15.364], [-3.869, 0.484, -15.356], [-6.213, 0.01, -14.353], [-5.406, -4.074, -14.286], [-3.065, 2.741, -14.28], [-2.377, -1.337, -14.285], [-4.658, 4.482, -12.188], [-1.725, 6.644, -12.044], [-4.25, 0.859, -12.042], [-6.45, -2.126, -12.043], [-6.212, -0.001, -10.425], [-4.656, -2.726, -10.328], [-3.138, 5.395, -10.328], [-4.629, 2.709, -10.329], [-1.49, 2.706, -10.201], [-3.152, 0.045, -10.201], [-1.57, 8.006, -10.202], [-1.578, 4.506, -9.682], [-6.179, 1.803, -9.683], [-4.667, -0.93, -9.682], [-3.05, 1.847, -9.644], [-6.193, -3.662, -9.645], [-1.628, -0.875, -9.645], [-4.659, 4.483, -9.578], [-1.554, 4.507, -7.764], [-6.19, 1.782, -7.765], [-4.679, -0.91, -7.764], [-3.102, 1.812, -7.734], [-6.197, -3.6, -7.734], [-1.572, -0.903, -7.734], [-4.659, 4.483, -7.715], [-1.539, 2.7, -7.192], [-3.122, 0.007, -7.192], [-1.551, 8.052, -7.192], [-6.212, -0.0, -7.174], [-4.655, 2.681, -7.156], [-3.1, 5.387, -7.156], [-4.668, -2.689, -7.156], [-4.658, -2.688, -5.256], [-6.212, -0.0, -5.266], [-3.112, 0.002, -5.273], [-4.662, 2.689, -5.256], [0.002, -0.006, -5.273], [-1.548, 2.694, -5.273], [-3.104, 5.377, -5.256], [-6.213, -3.59, -4.693], [-1.551, 4.481, -4.685], [-4.659, -0.894, -4.685], [-6.214, 1.792, -4.685], [-1.556, -0.894, -4.693], [-3.102, 1.794, -4.693], [-4.659, 4.483, -4.683], [-6.212, -3.586, -2.781], [-1.553, 4.483, -2.781], [-4.659, -0.897, -2.781], [-6.212, 1.793, -2.781], [-1.553, -0.897, -2.781], [-3.106, 1.793, -2.781], [-4.659, 4.483, -2.781], [-4.659, -2.69, -2.193], [-6.212, 0.0, -2.193], [-3.106, 0.0, -2.193], [-4.659, 2.69, -2.193], [0.0, 0.0, -2.193], [-1.553, 2.69, -2.193], [-3.106, 5.38, -2.193], [-4.659, -2.69, -0.294], [-6.212, 0.0, -0.294], [-3.106, 0.0, -0.294], [-4.659, 2.69, -0.294], [0.0, 0.0, -0.294], [-1.553, 2.69, -0.294], [-3.106, 5.38, -0.294], [-6.212, -3.586, 0.294], [-1.553, 4.483, 0.294], [-4.659, -0.897, 0.294], [-6.212, 1.793, 0.294], [-1.553, -0.897, 0.294], [-3.106, 1.793, 0.294], [-4.659, 4.483, 0.294], [-6.212, -3.586, 2.193], [-1.553, 4.483, 2.193], [-4.659, -0.897, 2.193], [-6.212, 1.793, 2.193], [-1.553, -0.897, 2.193], [-3.106, 1.793, 2.193], [-4.659, 4.483, 2.193], [-4.659, -2.69, 2.781], [-6.212, 0.0, 2.781], [-3.106, 0.0, 2.781], [-4.659, 2.69, 2.781], [0.0, 0.0, 2.781], [-1.553, 2.69, 2.781], [-3.106, 5.38, 2.781], [-4.655, -2.689, 4.699], [-6.208, -0.002, 4.695], [-3.108, -0.002, 4.697], [-4.661, 2.69, 4.682], [-0.002, -0.004, 4.683], [-1.555, 2.688, 4.683], [-3.105, 5.376, 4.682], [-6.215, -3.591, 5.256], [-1.555, 4.48, 5.26], [-4.658, -0.896, 5.277], [-6.212, 1.798, 5.262], [-1.552, -0.905, 5.264], [-3.11, 1.798, 5.264], [-4.65, 4.476, 5.269], [-6.215, -3.594, 7.154], [-1.553, 4.477, 7.16], [-6.219, 1.801, 7.165], [-3.112, 1.802, 7.167], [-1.553, -0.914, 7.17], [-4.643, 4.468, 7.178], [-4.659, -0.894, 7.22], [-4.652, -2.727, 7.714], [-6.244, 0.02, 7.728], [-3.074, 0.022, 7.732], [-1.551, 2.686, 7.75], [-0.011, -0.002, 7.753], [-4.67, 2.678, 7.788], [-3.092, 5.363, 7.783], [-4.631, -2.7, 9.626], [-1.54, 2.659, 9.636], [-0.039, 0.006, 9.64], [-6.219, 0.009, 9.651], [-3.1, 0.021, 9.65], [-3.053, 5.341, 9.694], [-4.708, 2.671, 9.703], [-4.655, -0.897, 9.885], [-6.188, -3.59, 10.254], [-4.634, 4.471, 10.295], [-3.111, 1.818, 10.311], [-6.291, 1.794, 10.311], [-1.492, 4.415, 10.325], [-1.563, -0.918, 10.297], [-5.346, -3.877, 12.732], [-6.92, -1.837, 12.782], [-3.052, 2.278, 12.806], [-4.387, 4.612, 12.813], [-7.134, 1.576, 12.806], [-1.976, -0.989, 12.787], [-4.403, -1.536, 14.781], [-2.133, 5.143, 14.951], [-1.261, 1.123, 14.925], [-5.173, 2.541, 14.971], [-2.822, 2.932, 17.03], [-5.908, 0.236, 16.986], [-2.062, -1.106, 17.014], [-5.154, -3.77, 17.009], [-4.373, -1.547, 18.097], [-1.268, 1.14, 18.109], [-5.154, 2.49, 18.112], [-2.029, 5.181, 18.109], [-2.824, 2.912, 20.138], [-5.93, 0.224, 20.124], [-2.045, -1.122, 20.132], [-5.158, -3.812, 20.131], [-3.597, 0.674, 22.052], [-6.704, -2.011, 22.053], [-4.378, 4.713, 22.051], [-7.48, 2.018, 22.054], [-4.377, -1.563, 23.065], [-1.265, 1.125, 23.062], [-5.15, 2.468, 23.06], [-2.049, 5.156, 23.064], [-5.134, -3.795, 25.01], [-2.042, -1.103, 25.001], [-5.935, 0.247, 25.011], [-2.819, 2.915, 25.008]]}}], "notes_on_the_results": {"known_limit": "This design's search didn't favour stoichiometric faces.", "notes": ["the chemical potentials given are in the middle of the range that the two crystals allow; the search could add or remove atoms at those, as if from a reservoir, and the interface energy includes what that gained; had the two crystals been their only source, with pure elements left over, the same cells would give about 1.5 J/m², or less if those elements reacted in turn"]}, "run_times": ["structure search with the learned potential PET-MAD (172 atoms): 592 s on 16 vCPUs (AMD EPYC).", "r²SCAN relaxation in our DFT code (172 atoms): 208 s on 16 vCPUs (Intel Xeon).", "r²SCAN single point in our DFT code (172 atoms): 453 s on 16 vCPUs (AMD EPYC)."]}